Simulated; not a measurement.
{"material": "Ag(001) on PbO(001) (litharge structure)", "family": "metal films on oxides and halides", "design": {"metal": "Ag(001)", "substrate": "PbO(001)"}, "interface": "Ag(001) on PbO(001) (litharge structure)", "metal_structure": "fcc", "model": "A clean film on a clean face, at 0 K. It is strained to a common cell with at least six of its atoms to a layer, and never to a smaller one or a multiple of that, even where the two lattices match, so it usually meets the face at many different sites. The work of adhesion is the work to part them, or twice the metal's surface energy if that is less. The contact angle follows from it by the Young–Dupré equation.", "method": "r²SCAN+rVV10 with PAW at 450 eV, in the DFT code. The learned potential PET-MAD searched for the face's reconstruction and the film's placing, and DFT relaxed the lowest that it found, with the ceramic's lower half held and the film's outer layers rigid. There is no dipole correction. Each material's crystal and surface energy, and an insulator's band edges, were calculated once beforehand, and aren't among this design's timed runs.", "check_against_measurements": {"summary": "The work of adhesion was compared with published wetting, mostly read at second hand (Harding 1970, Ogino 1973, Li 1992, Gladkikh 2015, and others). Nearly all is of liquid drops, whose works were divided by 0.78, the median ratio of the liquids' measured tensions to the calculated surface energies. On 46 pairs, changes were 0.73 J/m² off, against 0.84 for predicting none, but changes of substrate alone were no better than predicting none, and Fe, Co and Ni on silica came out about 1 J/m² too low. So the least change is supported only for a change of metal. A single contact angle, fitted to all pairs, does better, at 0.60. Pairs that reacted in the laboratory were left out, though some are allowed here, such as Ti on MgO. The angle was not scored, and the height and the barrier are unchecked. Three pairs that were found later, on Y₂O₃ and BaTiO₃, were missed by 0.4 to 0.6 J/m², and leave those figures nearly as they are. Only 16 of the listed crystals were compared, so the rest are unchecked, as are films of Sb, Bi and compounds.", "properties": {"work of adhesion": {"bar": "missed, with an error in a change of 0.73 J/m² where at most 0.45 was allowed, and 73% of signs right where 80% were needed", "least_change_taken_as_resolved": "0.8 J/m²"}}, "failed": {"a work of adhesion's change between two substrates": "an error in a change of 0.68 J/m², against a bar of 0.45 and 0.60 for predicting no change"}}, "warnings": ["A barrier below about 1 eV may be no barrier at all, since r²SCAN's Fermi level stops near its own conduction edge, which lies up to 0.8 eV below HSE06's.", "There is no spin–orbit coupling, which weakens the bonds of metallic bismuth, and lowers the conduction edge of a compound of lead or bismuth."], "work_of_adhesion_J_per_m2": 0.62, "work_to_part_J_per_m2": 0.62, "work_to_part_before_sides_relax_J_per_m2": 0.65, "work_to_part_by_PET_MAD_J_per_m2": 0.41, "given_back_as_sides_relax_J_per_m2": {"film": 0.0, "ceramic": 0.02}, "contact_angle_degrees": 121, "metal_surface_energy_J_per_m2": 1.29, "ceramic_surface_energy_mean_of_both_faces_J_per_m2": 0.19, "first_layer_above_highest_ceramic_atom_angstrom": 2.76, "first_layer_to_nearest_ceramic_atom": {"Ag–Pb": {"least_angstrom": 2.89, "mean_angstrom": 3.22, "film_atoms": 17, "film_atoms_near_the_least": 9, "near_means_within_angstrom": 0.35}, "Ag–O": {"least_angstrom": 3.98, "mean_angstrom": 4.16, "film_atoms": 17, "film_atoms_near_the_least": 14, "near_means_within_angstrom": 0.35}}, "in_the_top_angstrom_of_a_cell_of_the_bare_face": "1 Pb", "area_angstrom2": 142.5, "film_principal_strains": [0.0046, 0.0046], "angle_as_laid_between_film_shortest_in_plane_bond_and_face_shortest_repeat_degrees": 14.0, "k_mesh": [2, 2, 1], "electron_barrier_with_HSE06_edges_eV": 0.68, "ceramic_HSE06_gap_on_its_mesh_eV": 1.89, "barrier_range_over_the_middle_atoms_eV": 0.08, "barrier_definition": "The bulk's HSE06 conduction edge, lined up on the electrostatic potential at the slab's middle atoms, less the slab's r²SCAN+rVV10 Fermi level. The range is the span of those atoms' line-ups. That span is between single sites of a thin, relaxed slab, and isn't the mean's error. In 173 test designs the innermost atoms alone moved the mean by at most about 0.25 eV.", "bulk_HSE06_and_r2SCAN_edges_seconds_on_16_CPUs": 52, "crystals": ["PbO is indexed in P4/nmm, with a = 3.979 Å, c = 5.008 Å, as DFT relaxed it. It started from the Crystallography Open Database's entry 9012701, which PET-MAD relaxed first."], "structure_relaxed_by_PET_MAD": {"cell_angstrom": [[11.937, 0.0, 0.0], [0.0, 11.937, 0.0], [0.0, 0.0, 27.746]], "elements": ["Pb", "Pb", "Pb", "Pb", "Pb", "Pb", "Pb", "Pb", "Pb", "O", "O", "O", "O", "O", "O", "O", "O", "O", "O", "O", "O", "O", "O", "O", "O", "O", "O", "Pb", "Pb", "Pb", "Pb", "Pb", "Pb", "Pb", "Pb", "Pb", "Pb", "Pb", "Pb", "Pb", "Pb", "Pb", "Pb", "Pb", "Pb", "O", "O", "O", "O", "O", "O", "O", "O", "O", "O", "O", "O", "O", "O", "O", "O", "O", "O", "Pb", "Pb", "Pb", "Pb", "Pb", "Pb", "Pb", "Pb", "Pb", "Ag", "Ag", "Ag", "Ag", "Ag", "Ag", "Ag", "Ag", "Ag", "Ag", "Ag", "Ag", "Ag", "Ag", "Ag", "Ag", "Ag", "Ag", "Ag", "Ag", "Ag", "Ag", "Ag", "Ag", "Ag", "Ag", "Ag", "Ag", "Ag", "Ag", "Ag", "Ag", "Ag", "Ag", "Ag", "Ag", "Ag", "Ag", "Ag", "Ag", "Ag", "Ag", "Ag", "Ag", "Ag", "Ag", "Ag", "Ag", "Ag", "Ag", "Ag", "Ag", "Ag", "Ag", "Ag", "Ag", "Ag", "Ag", "Ag", "Ag", "Ag", "Ag", "Ag", "Ag", "Ag", "Ag", "Ag", "Ag"], "positions_angstrom": [[11.935, 1.99, 5.5], [11.935, 5.969, 5.5], [11.935, 9.948, 5.5], [3.978, 1.99, 5.5], [3.978, 5.969, 5.5], [3.978, 9.948, 5.5], [7.956, 1.99, 5.5], [7.956, 5.969, 5.5], [7.956, 9.948, 5.5], [11.935, 0.002, 6.695], [11.935, 3.981, 6.695], [11.935, 7.96, 6.695], [3.977, 0.002, 6.695], [3.977, 3.981, 6.695], [3.977, 7.96, 6.695], [7.956, 0.002, 6.695], [7.956, 3.981, 6.695], [7.956, 7.96, 6.695], [1.987, 1.991, 6.697], [1.987, 5.97, 6.697], [1.987, 9.948, 6.697], [5.966, 1.991, 6.697], [5.966, 5.97, 6.697], [5.966, 9.948, 6.697], [9.945, 1.991, 6.697], [9.945, 5.97, 6.697], [9.945, 9.948, 6.697], [1.989, 0.0, 7.889], [1.989, 3.979, 7.889], [1.989, 7.958, 7.889], [5.968, 0.0, 7.889], [5.968, 3.979, 7.889], [5.968, 7.958, 7.889], [9.947, 0.0, 7.889], [9.947, 3.979, 7.889], [9.947, 7.958, 7.889], [-0.005, 1.98, 10.924], [0.018, 5.978, 10.934], [-0.011, 9.934, 10.929], [3.968, 2.01, 10.935], [3.974, 5.957, 10.992], [3.992, 9.924, 10.93], [7.963, 1.979, 10.942], [7.933, 5.956, 10.933], [7.951, 9.953, 10.948], [11.933, -0.018, 12.124], [11.937, 3.982, 12.108], [11.935, 7.961, 12.153], [3.976, 0.001, 12.085], [3.957, 3.973, 12.203], [3.992, 7.951, 12.179], [7.958, 0.005, 12.172], [7.958, 3.966, 12.136], [7.936, 7.952, 12.122], [1.972, 1.989, 12.133], [1.984, 5.978, 12.196], [1.993, 9.93, 12.102], [5.961, 1.996, 12.124], [5.963, 5.944, 12.187], [5.967, 9.949, 12.159], [9.956, 1.979, 12.147], [9.941, 5.971, 12.088], [9.934, 9.94, 12.15], [1.993, 11.922, 13.272], [1.952, 3.967, 13.341], [1.985, 7.98, 13.336], [5.949, 11.946, 13.304], [5.97, 3.951, 13.34], [5.981, 7.955, 13.338], [9.958, 11.928, 13.336], [9.952, 3.984, 13.284], [9.931, 7.942, 13.295], [19.239, 3.892, 16.077], [16.43, 3.202, 16.074], [13.618, 2.48, 16.066], [10.793, 1.786, 16.076], [19.927, 1.073, 16.091], [18.515, 6.703, 16.076], [15.719, 5.994, 16.093], [12.928, 5.285, 16.08], [10.115, 4.6, 16.09], [17.824, 9.51, 16.07], [15.01, 8.79, 16.081], [12.204, 8.097, 16.062], [21.324, 7.406, 16.089], [17.12, 0.388, 16.088], [14.313, 11.602, 16.09], [11.497, 10.919, 16.08], [20.634, 10.214, 16.089], [20.982, 2.841, 18.123], [18.177, 2.137, 18.133], [15.374, 1.432, 18.107], [12.56, 0.736, 18.119], [9.75, 0.031, 18.14], [20.284, 5.652, 18.104], [17.481, 4.953, 18.134], [14.677, 4.233, 18.136], [11.862, 3.536, 18.126], [19.582, 8.454, 18.129], [16.766, 7.756, 18.135], [13.958, 7.042, 18.136], [11.159, 6.344, 18.11], [18.874, 11.255, 18.13], [16.064, 10.556, 18.105], [13.256, 9.858, 18.121], [10.46, 9.157, 18.125], [19.231, 3.89, 20.209], [16.422, 3.188, 20.209], [13.614, 2.486, 20.209], [10.805, 1.784, 20.209], [19.933, 1.082, 20.209], [18.529, 6.699, 20.209], [15.72, 5.997, 20.209], [12.912, 5.295, 20.209], [10.103, 4.593, 20.209], [17.827, 9.508, 20.209], [15.018, 8.806, 20.209], [12.21, 8.103, 20.209], [21.338, 7.401, 20.209], [17.125, 0.38, 20.209], [14.316, 11.614, 20.209], [11.508, 10.912, 20.209], [20.636, 10.21, 20.209], [20.987, 2.837, 22.246], [18.178, 2.135, 22.246], [15.369, 1.433, 22.246], [12.561, 0.731, 22.246], [9.752, 0.029, 22.246], [20.284, 5.646, 22.246], [17.476, 4.944, 22.246], [14.667, 4.242, 22.246], [11.859, 3.539, 22.246], [19.582, 8.454, 22.246], [16.774, 7.752, 22.246], [13.965, 7.05, 22.246], [11.156, 6.348, 22.246], [18.88, 11.263, 22.246], [16.072, 10.561, 22.246], [13.263, 9.859, 22.246], [10.454, 9.157, 22.246]]}, "structure_relaxed_by_DFT": {"cell_angstrom": [[11.937, 0.0, 0.0], [0.0, 11.937, 0.0], [0.0, 0.0, 27.746]], "elements": ["Pb", "Pb", "Pb", "Pb", "Pb", "Pb", "Pb", "Pb", "Pb", "O", "O", "O", "O", "O", "O", "O", "O", "O", "O", "O", "O", "O", "O", "O", "O", "O", "O", "Pb", "Pb", "Pb", "Pb", "Pb", "Pb", "Pb", "Pb", "Pb", "Pb", "Pb", "Pb", "Pb", "Pb", "Pb", "Pb", "Pb", "Pb", "O", "O", "O", "O", "O", "O", "O", "O", "O", "O", "O", "O", "O", "O", "O", "O", "O", "O", "Pb", "Pb", "Pb", "Pb", "Pb", "Pb", "Pb", "Pb", "Pb", "Ag", "Ag", "Ag", "Ag", "Ag", "Ag", "Ag", "Ag", "Ag", "Ag", "Ag", "Ag", "Ag", "Ag", "Ag", "Ag", "Ag", "Ag", "Ag", "Ag", "Ag", "Ag", "Ag", "Ag", "Ag", "Ag", "Ag", "Ag", "Ag", "Ag", "Ag", "Ag", "Ag", "Ag", "Ag", "Ag", "Ag", "Ag", "Ag", "Ag", "Ag", "Ag", "Ag", "Ag", "Ag", "Ag", "Ag", "Ag", "Ag", "Ag", "Ag", "Ag", "Ag", "Ag", "Ag", "Ag", "Ag", "Ag", "Ag", "Ag", "Ag", "Ag", "Ag", "Ag", "Ag", "Ag", "Ag", "Ag"], "positions_angstrom": [[11.935, 1.99, 5.5], [11.935, 5.969, 5.5], [11.935, 9.948, 5.5], [3.978, 1.99, 5.5], [3.978, 5.969, 5.5], [3.978, 9.948, 5.5], [7.956, 1.99, 5.5], [7.956, 5.969, 5.5], [7.956, 9.948, 5.5], [11.935, 0.002, 6.695], [11.935, 3.981, 6.695], [11.935, 7.96, 6.695], [3.977, 0.002, 6.695], [3.977, 3.981, 6.695], [3.977, 7.96, 6.695], [7.956, 0.002, 6.695], [7.956, 3.981, 6.695], [7.956, 7.96, 6.695], [1.987, 1.991, 6.697], [1.987, 5.97, 6.697], [1.987, 9.948, 6.697], [5.966, 1.991, 6.697], [5.966, 5.97, 6.697], [5.966, 9.948, 6.697], [9.945, 1.991, 6.697], [9.945, 5.97, 6.697], [9.945, 9.948, 6.697], [1.989, 0.0, 7.889], [1.989, 3.979, 7.889], [1.989, 7.958, 7.889], [5.968, 0.0, 7.889], [5.968, 3.979, 7.889], [5.968, 7.958, 7.889], [9.947, 0.0, 7.889], [9.947, 3.979, 7.889], [9.947, 7.958, 7.889], [-0.006, 1.972, 10.889], [0.032, 5.999, 10.886], [-0.022, 9.93, 10.893], [3.957, 2.026, 10.88], [3.972, 5.952, 10.952], [4.007, 9.921, 10.869], [7.982, 1.976, 10.905], [7.927, 5.952, 10.864], [7.947, 9.974, 10.913], [11.942, -0.035, 12.081], [11.942, 3.997, 12.027], [11.929, 7.971, 12.125], [3.974, 0.009, 11.994], [3.95, 3.97, 12.164], [4.012, 7.951, 12.111], [7.954, 0.022, 12.149], [7.979, 3.966, 12.071], [7.926, 7.948, 12.03], [1.964, 1.979, 12.086], [1.989, 5.992, 12.155], [2.009, 9.928, 12.016], [5.96, 2.007, 12.035], [5.969, 5.93, 12.122], [5.97, 9.966, 12.116], [9.977, 1.987, 12.121], [9.942, 5.983, 11.994], [9.919, 9.936, 12.11], [2.008, 11.911, 13.226], [1.946, 3.967, 13.313], [2.0, 7.993, 13.304], [5.931, 11.967, 13.262], [5.984, 3.95, 13.299], [5.988, 7.952, 13.295], [9.965, 11.929, 13.33], [9.965, 4.01, 13.237], [9.913, 7.932, 13.252], [19.221, 3.89, 16.079], [16.411, 3.171, 16.097], [13.605, 2.494, 16.088], [10.83, 1.77, 16.11], [19.944, 1.107, 16.119], [18.537, 6.695, 16.081], [15.726, 5.989, 16.13], [12.9, 5.308, 16.096], [10.1, 4.584, 16.073], [17.817, 9.5, 16.086], [15.024, 8.809, 16.081], [12.214, 8.105, 16.094], [21.338, 7.402, 16.076], [17.127, 0.378, 16.075], [14.308, 11.616, 16.074], [11.496, 10.881, 16.109], [20.605, 10.214, 16.122], [20.981, 2.844, 18.102], [18.174, 2.132, 18.108], [15.374, 1.427, 18.082], [12.566, 0.73, 18.102], [9.75, 0.026, 18.132], [20.283, 5.648, 18.072], [17.479, 4.944, 18.112], [14.666, 4.237, 18.12], [11.853, 3.537, 18.105], [19.582, 8.448, 18.106], [16.769, 7.755, 18.113], [13.96, 7.049, 18.117], [11.152, 6.336, 18.085], [18.87, 11.259, 18.109], [16.062, 10.558, 18.076], [13.264, 9.862, 18.1], [10.454, 9.148, 18.11], [19.229, 3.889, 20.148], [16.421, 3.187, 20.148], [13.612, 2.485, 20.148], [10.803, 1.783, 20.148], [19.931, 1.08, 20.148], [18.527, 6.698, 20.148], [15.718, 5.996, 20.148], [12.91, 5.293, 20.148], [10.101, 4.591, 20.148], [17.825, 9.506, 20.148], [15.016, 8.804, 20.148], [12.208, 8.102, 20.148], [21.336, 7.4, 20.148], [17.123, 0.378, 20.148], [14.314, 11.613, 20.148], [11.506, 10.911, 20.148], [20.634, 10.208, 20.148], [20.985, 2.836, 22.186], [18.176, 2.134, 22.186], [15.367, 1.432, 22.186], [12.559, 0.729, 22.186], [9.75, 0.027, 22.186], [20.282, 5.644, 22.186], [17.474, 4.942, 22.186], [14.665, 4.24, 22.186], [11.857, 3.538, 22.186], [19.58, 8.453, 22.186], [16.772, 7.751, 22.186], [13.963, 7.049, 22.186], [11.154, 6.347, 22.186], [18.878, 11.262, 22.186], [16.07, 10.56, 22.186], [13.261, 9.857, 22.186], [10.452, 9.155, 22.186]]}, "notes_on_the_results": {"warnings": ["The ceramic's top, from which the height is taken, is at its highest Pb, and 0.40 Å above the bare face's. Of the atoms in its outer 1 Å, 9 of 9 Pb have risen by 0.30 to 0.40 Å and 18 of 18 O have risen by 0.26 to 0.43 Å.", "The ceramic itself would cleave for less than the work of adhesion, at 0.38 J/m²."]}, "run_times": ["search of a film's placings with PET-MAD (140 atoms): 57 s on 16 vCPUs (Intel Xeon).", "r²SCAN+rVV10 relaxation of a slab, 5 runs (68 to 140 atoms): 57 to 308 s each on 16 vCPUs (AMD EPYC).", "r²SCAN+rVV10 levels of a slab (140 atoms): 82 s on 16 vCPUs (AMD EPYC)."]}